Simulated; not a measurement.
{"property": "binding energies and charge levels of a defect pair", "host": "In₀.₅Ga₀.₅As, with In and Ga in alternate (001) planes (the real alloy is mostly random)", "formula": "InGaAs2", "space_group": "P-4m2", "defect": "Te on a site of As next to an interstitial H", "symbol": "Te_As–H_i", "method": "The defects' values and the gaps are calculated by DFT, and not measured. The main ones are the hybrid HSE06's, with r²SCAN's beside them where those were obtained. The program is the DFT code (and for some runs version 0.2.0), a plane-wave PAW code, at 420 eV, with one mean-value k-point in each supercell. In every functional the cell is held at r²SCAN's lattice, and the host's sites and the distances between them are r²SCAN's. At each charge r²SCAN relaxed many starts in the small cell (sites, bonds made or broken, spins and random moves), and the best of those in the main cell. HSE06 then relaxed the best few at the charges that might be stable, with further starts where a carrier might settle on one atom. In the main cell the lowest states' energies add r²SCAN's change from that k-point to a 2×2×2 mesh. Charged cells have Kumagai and Oba's correction (Phys. Rev. B 89, 195205), by our own code, with the static permittivity. Band edges are the perfect crystal's in the same functional, a hybrid's from a coarse mesh plus r²SCAN's change to a fine one, and they aren't shifted to the measured gap. As a check of the size, r²SCAN's lowest structures were relaxed again in the large cell. There is no spin–orbit coupling, dispersion term or vibrational energy. Each run's spin is collinear and fixed. Open shells with no net spin were tried only on dangling bonds in a covalent crystal, or where some moments had turned over by themselves. Holes on separate anions were mostly tried only with parallel spins, so their net spin is undecided.", "known_error": "Against 60 measured levels of pairs, most of them in Si and none a deep one in an oxide, this method's HSE06 missed by 0.09 eV on average and by at most 0.42, so close levels or spins may be in the wrong order, and 14 of the 60 came out metastable or at or beyond a band's edge. Against 18 measured binding energies HSE06 missed by 0.21 eV on average and by at most 0.74, nearly always binding too strongly. Other functionals' values weren't checked against measurements. Levels in wide-gap oxides and nitrides are probably less sure, since they move with the share of exact exchange. The large cell moved about 95% of r²SCAN's levels and bindings by 0.09 eV or less, though it tends to move a layered host's further. Searching 61 defects again, with three times the random moves, found a lower state in HSE06 for 5 of them, by 0.2 to 0.5 eV, and at 7 of 183 stable charges.", "definitions": "The two parts are nearest neighbours of their kinds of site, and an interstitial lies beside its partner or on an atom beside it. A binding energy is the separate parts' energy less the pair's, so it's positive where they attract. At a fixed charge the parts share it in the cheapest way that their counted states allow, which may leave a hole (h⁺) or an electron (e⁻) to the crystal. At a given Fermi level each has its own stable charge, and electrons come and go at that level. A neutral defect is the lowest of its neutral state and its charged ones with their carriers given to the crystal, at the band's edge or self-trapped. Each charge has the lowest sites, shape and spin that were found for it, so a level may join states on unlike sites. Levels are thermodynamic. Stable charges, structures and unlabelled values are HSE06's. A level at or just beyond an edge is of a localised state, and may lie inside the real gap, above all where HSE06's is too narrow. Another functional's values are for the same charges, from its own valence band, and may lie outside its own gap. They're left out where no such state was obtained in it, or its lowest isn't counted. A state isn't counted if a carrier has over 30% of its weight spread on the far half of the atoms, so shallow, hydrogen-like levels are missing, and such a donor or acceptor shows as charged across the gap. Nor is one in which the host breaks down at an extreme charge, by joining its anions with more holes than the parts bring or by further atoms leaving their sites, though most that have a milder charge's shape do count, as do most pairs with v_O at +2. Such states weren't searched in full. A state's energy is its cell's less the perfect cell's, with its electrons exchanged at the valence band's top and no reservoir for its atoms. Its nearest atoms are in Å from its middle. An atom's moment is the spin in its share of the cell, which can be a neighbour's dangling bond's. A small v is a vacancy.", "notes_with_values_in_HSE06_unless_they_name_another_method": ["Some of these results are doubtful; see the notes after them."], "band_gap_eV": {"HSE06": 0.63, "r2SCAN": 0.29}, "binding_energies": {"at_fixed_charge": [{"reaction": "Te_As(+1) + H_i(+1) → Te_As–H_i(+2)", "binding_eV": {"HSE06": -0.38, "r2SCAN": -0.36, "r2SCAN_in_the_large_cell": -0.36}}, {"reaction": "Te_As(+1) + H_i(+1) + 2 e⁻ → Te_As–H_i(0)", "binding_eV": {"HSE06": 0.29}}], "by_fermi_level_in_HSE06": [{"fermi_level": "the valence band's top", "reaction": "Te_As(+1) + H_i(+1) → Te_As–H_i(+2)", "binding_eV": {"HSE06": -0.38}}, {"fermi_level": "mid-gap", "reaction": "Te_As(+1) + H_i(+1) + 2 e⁻ → Te_As–H_i(0)", "binding_eV": {"HSE06": -0.34}}, {"fermi_level": "the conduction band's bottom", "reaction": "Te_As(+1) + H_i(+1) + 2 e⁻ → Te_As–H_i(0)", "binding_eV": {"HSE06": 0.29}}], "between_neutral_defects_in_HSE06": {"binding_eV": {"HSE06": 0.29}, "with_their_carriers_in_the_crystal": ["Te_As(+1)", "H_i(+1)"]}}, "stable_charges_in_HSE06": [2, 0], "charge_transition_levels": [{"transition": "(+2/0)", "above_valence_band_eV": {"HSE06": 0.29, "r2SCAN": 0.08, "r2SCAN_in_the_large_cell": 0.09}, "below_conduction_band_in_HSE06_eV": 0.33}], "parts_alone": {"Te_As": {"stable_charges_in_HSE06": [1], "charge_transition_levels": []}, "H_i": {"stable_charges_in_HSE06": [1], "charge_transition_levels": []}}, "states": [{"method": "HSE06, with r²SCAN's change to the finer mesh in its energy", "charge": 2, "stable_for_fermi_levels_eV": [0.0, 0.29], "net_spin_μB": 0, "structure": "One H lies between the sites, with 1 As at 1.54 Å. One Te lies on a 4-fold site of As, with 2 Ga at 2.67 to 2.77 Å, 2 In at 2.87 to 2.88 Å and 1 H at 3.17 Å. Those two atoms are 3.17 Å apart. Of the host's other atoms, these have drawn apart: Ga–As from 2.48 to 3.50 Å.", "energy_eV": {"HSE06": -2142.534}, "of_which_Kumagai_Oba_correction_eV": 0.387, "nearest_atoms": ["H -0.64 -1.03 -1.02", "Te 0.64 1.03 1.02", "As -1.84 -1.06 -1.98", "Ga 1.15 -1.29 -0.19", "Ga 0.64 3.33 -0.53", "In 2.92 1.03 2.76", "In -1.66 1.01 2.74", "Ga -3.71 -1.06 -0.34", "As 0.64 -3.27 1.07", "In -1.48 1.12 -3.43", "In -1.47 -3.24 -3.42", "As 2.87 -1.07 -1.83"], "next_state_found": {"method": "HSE06, with r²SCAN's change to the finer mesh in its energy", "higher_by_eV": {"HSE06": 0.04}, "net_spin_μB": 0, "structure": "One Te lies on a 4-fold site of As, with 2 Ga at 2.65 to 2.75 Å and 2 In at 2.87 Å. One H lies between the sites, with 1 As at 1.54 Å. Those two atoms are 3.48 Å apart. Of the host's other atoms, these have drawn apart: Ga–As from 2.48 to 3.49 Å."}}, {"method": "HSE06, with r²SCAN's change to the finer mesh in its energy", "charge": 0, "stable_for_fermi_levels_eV": [0.29, 0.63], "net_spin_μB": 0, "structure": "One Ga lies between the sites, with 1 H at 1.62 Å and 3 As at 2.44 to 2.47 Å. One H lies between the sites, with 1 Ga at 1.62 Å. One Te lies on a 4-fold site of As, with 2 Ga at 2.66 to 3.38 Å and 2 In at 2.80 Å. A 4-fold site of Ga is empty, 1.01 Å from the Ga, 2.62 Å from the H and 2.38 Å from the Te.", "energy_eV": {"HSE06": -2141.945}, "of_which_Kumagai_Oba_correction_eV": 0, "nearest_atoms": ["Ga -0.60 0.00 0.35", "H -1.86 0.00 1.36", "Te 2.24 0.00 -1.50", "As -1.97 0.00 -1.66", "As 0.24 -2.17 1.19", "As 0.25 2.16 1.18", "In -1.85 2.09 2.75", "In -1.85 -2.09 2.76", "Ga -3.99 0.00 -0.23", "Ga 4.54 0.00 -0.17", "In 2.33 -2.17 -3.26", "In 2.33 2.17 -3.26", "As -3.93 2.08 1.15", "As -3.93 -2.09 1.15", "As -1.85 0.00 4.36"], "next_state_found": {"method": "HSE06", "higher_by_eV": {"HSE06": 0.4}, "net_spin_μB": 0, "structure": "One Te lies on a 4-fold site of As, with 2 Ga at 2.70 Å and 2 In at 2.82 to 3.18 Å. One H lies between the sites, with 1 In at 1.85 Å. Those two atoms are 5.02 Å apart."}}], "search": {"charges_tried": [-2, -1, 0, 1, 2, 3, 4], "r2SCAN_relaxations_in_the_small_cell": 444, "r2SCAN_relaxations_in_the_main_cell": 33, "HSE06_relaxations": 6}, "host_crystal": {"lattice": "relaxed in r²SCAN", "primitive_cell_Å": ["4.1527 0.0000 0.0000", "0.0000 4.1527 0.0000", "0.0000 0.0000 5.9236"], "atoms_Å": ["In 0.0000 0.0000 0.0000", "Ga 2.0764 2.0764 2.9618", "As 0.0000 2.0764 1.5987", "As 2.0764 0.0000 4.3249"], "static_permittivity_in_r2SCAN_xx_yy_zz": [13.7, 13.7, 13.3], "supercells": {"small": {"atoms": 64, "nearest_image_Å": 11.7}, "main": {"atoms": 216, "nearest_image_Å": 17.6, "matrix": [[3, -3, 0], [3, 3, 0], [0, 0, 3]], "k_point": [0.23, -0.23, -0.25]}, "large": {"atoms": 408, "nearest_image_Å": 24.2}}}, "notes_on_the_results": {"notes_with_values_in_HSE06_unless_they_name_another_method": ["Te_As–H_i(0) has more of the host's atoms off their sites than at +2, so its further carriers may be held by the rearranged host as much as by the defect."]}, "run_times": ["search of many r²SCAN relaxations, four at a time, in the small cell, 11 runs (64 to 65 atoms): 1,405 to 4,292 s each on 16 vCPUs (AMD EPYC).", "r²SCAN relaxation, in the main cell, 34 runs: 7 to 19 s each on one H100.", "HSE06 band edges, in the primitive cell (4 atoms): 13 s on 32 vCPUs (AMD EPYC).", "r²SCAN band edges, in the primitive cell, 2 runs (4 atoms): 5 to 14 s each on 32 vCPUs (AMD EPYC).", "HSE06 relaxation, in the main cell, 7 runs: 20 to 23 s each on one H100.", "r²SCAN single point, in the main cell on 2×2×2 k-points, 15 runs: 12 to 24 s each on one H100.", "r²SCAN single point, in the main cell, 4 runs: 6 s each on one H100.", "r²SCAN relaxation, in the large cell, 3 runs: 15 to 20 s each on one H100."]}